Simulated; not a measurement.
{"formula": "CaAg4Au8", "space_group": "I4/mmm", "property": "Mössbauer parameters", "of": {"nucleus": "197Au"}, "method": {"name": "r²SCAN", "program": "dft", "known_error": "Those of linear gold(I) were 11 to 38% too small, and those of square-planar gold(III) up to 1.9 mm/s off, most of all where the measured one is near zero."}, "notes": ["Spin–orbit coupling is left out, which can move the gradients at and beside Au. In our tests it moved some heavy elements' by next to nothing, and Bi's in Bi₂Se₃ by over half.", "Where the asymmetry is near 1, the signs and Vzz's axis say little."], "caution": "Some of these results are doubtful; see the notes after them.", "structure": {"cell": {"a": 9.396, "c": 5.6}, "sites": [["Ca", "2a", 0, 0, 0], ["Ag", "8f", 0.25, 0.25, 0.25], ["Au", "8i", 0.3453, 0, 0], ["Au", "8j", 0.2842, 0.5, 0]], "relaxed_in": "r²SCAN", "starting_structure": "a calculated one from the Alexandria database"}, "values": {"sites": {"Au1": {"isomer_shift_mm_per_s": null, "quadrupole_splitting_mm_per_s": 1.11, "Vzz_1e21_V_per_m2": 9.13, "asymmetry": 0.97, "Vzz_axis": "at right angles to c (towards a neighbouring Au)"}, "Au2": {"isomer_shift_mm_per_s": null, "quadrupole_splitting_mm_per_s": -1.81, "Vzz_1e21_V_per_m2": -17.0, "asymmetry": 0.11, "Vzz_axis": "at right angles to c"}}}, "ground_state": {"method": "r²SCAN", "program": "dft", "energy_above_hull_meV_per_atom": 71, "magnetic_order": "none"}, "notes_on_the_results": {"notes": ["The parameters are for atoms at rest. Velocities are for the γ ray of 77.3 keV. The splitting has the sign of eQVzz, for the ground level's tabulated quadrupole moment Q of +547 mb (Stone, IAEA, INDC(NDS)-0833, 2021). A site's number counts its element's sites in the structure's order.", "At Au1 the isomer shift comes out as +1.16 mm/s.", "At Au2 the isomer shift comes out as +1.26 mm/s.", "At Au2, a coarser mesh of k-points changes the quadrupole splitting by 0.09 mm/s.", "By Löwdin's projections in the DFT code, Au1's d orbitals hold 9.81 electrons, and dxy + dx²−y² − (dxz + dyz)/2 − dz² is +0.01, with z along the axis of Vzz; Au2's d orbitals hold 9.78 electrons, and dxy + dx²−y² − (dxz + dyz)/2 − dz² is +0.02, with z along the axis of Vzz. These counts move charge from anions to cations, so they compare only between sites with like neighbours, and to about 0.03 electron. A positive imbalance makes Vzz more positive, but uneven p orbitals, which aren't counted, often outweigh it.", "The isomer shift is against a source in Pt, from the density at the nucleus by a straight line that is fitted to the measured shifts of 12 sites. It misses those by nearly a fifth of their range, so the shift isn't given as a value."]}, "run_times": {"this_property": ["r²SCAN single point with electric field gradients (13 atoms, 768 k-points): 1.8 min on 4 vCPUs (Intel Xeon).", "r²SCAN single point with electric field gradients on a coarser k-mesh as a check (13 atoms, 360 k-points): 39 s on 4 vCPUs (Intel Xeon).", "r²SCAN single point (13 atoms, 360 k-points): 72 s on 4 vCPUs (Intel Xeon).", "Together these used 15 vCPU-minutes."]}}